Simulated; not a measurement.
{"material": "amorphous InGaZnO₄", "defect": "interstitial Cu", "method": "These results are calculated by density functional theory, in the hybrid HSE06 unless a key names another functional. The film is modelled by 6 periodic cells, with no surface, which were chosen from 8 for a low energy and a wide gap. First the learned potential PET-MAD-S 1.6 quenched them from the melt at about 60 K/ps, with springs to keep hot anions from pairing. r²SCAN then aged each by keeping whichever of over 100 local disturbances lowered it, and r²SCAN+rVV10 relaxed it to zero stress. Plain r²SCAN then relaxed its atoms once more. Each site is a random hollow of a cell. The film only relaxes about the defect, and isn't melted or annealed with it, so an impurity that was there during growth may be bonded otherwise. The search can move the defect by a bond or more, and to another place at each charge. Our plane-wave PAW DFT code relaxed each charge at fixed volume and spin, first in r²SCAN (500 eV) from distorted starts and from the neighbouring charges' structures, and then in HSE06 (450 eV) from the best of those, at the k-point (¼, ¼, ¼), with Γ too for the band edges. Spin–orbit coupling and zero-point motion are left out. Charged cells have Kumagai and Oba's correction, and vertical levels that of Gake et al., both in our own code, with the film's dielectric constants from perturbation theory in r²SCAN, at Γ in one to three of its cells.", "known_error": "In our tests, mostly on vacancies, H and main-group guests in oxides and nitrides, a site's thermodynamic level in HSE06 moved by 0.05 eV in VASP at the same structures (root mean square), by 0.2 in a cell four times as large, and by 0.2 with 60% more starts, which moved a mean of six sites by 0.1. Most hardly moved, and a few by 1 eV or more. Those starts moved HSE06's vertical levels by 0.4 eV, and formation energies in both HSE06 and r²SCAN by 0.2, apart from two sites in Si₃N₄. Where we compared them, HSE06's gaps of such cells lay from about 1.5 eV under measured ones (SiO₂ and AlN) to about 1 over (Nb₂O₅), so whether a level near an edge is in a real film's gap isn't settled.", "check_against_measurements": "In HSE06, eleven vertical levels in amorphous oxides were 0.9 eV from measured absorption, photoemission and detrapping energies (root mean square), which misses our bar of 0.6, though an absorption also has the attraction that these leave out. The error in a change was 1.2 eV, against 2.1 for predicting none. HSE06's thermodynamic levels in two silicate glasses failed against redox potentials in melts: under 80% of pairs were in order, and changes were worse than predicting none. A melt compensates each charge and these cells don't, and the errors follow the defect's charge, by about 1 eV for each unit.", "definitions": "A level is the Fermi level at which two relaxed charges are equal in energy, whatever barrier lies between them. A vertical level keeps the atoms of its first charge, and has no attraction between electron and hole. Each method's edges are its own highest filled and lowest empty levels of the same cell with nothing added. They can be tail states, and they and the film's own traps can lie on the miscoordinated atoms that a fast quench leaves. U is the level at which a charge gains an electron less that at which it loses one. It is given only at sites where every carrier is on or beside the defect, and the spin on the Cu changes in both steps with no bond between anions made or broken, so its mean needn't be the difference of the mean levels. A carrier counts as spread if under about half of it lies in a sphere of 15 atoms' volume. So small a cell can't hold a shallow, hydrogen-like state. A state with no unpaired electron is spin-restricted. Each method has its own state of each charge, which is the lowest that it found, except that one with a spread carrier has to be 0.7 eV lower to count, and one with a carrier trapped elsewhere 0.5 eV. Charges that weren't tried can be lower, as the film itself can trap further carriers. A bond is any contact within 0.45 Å of the covalent radii's sum that no third atom bridges at over 80°. Formation energies have the Fermi level at the method's own valence edge, and exchange atoms with fcc Cu. They leave out what the glass itself gained, where undoing the defect shows a gain. If the Cu held all the change, its formal valence would be the charge. An atom's spin or share is that in its Voronoi cell.", "charges_tried": ["+3", "+2", "+1", "0", "−1"], "site": "2 of 6", "place_angstrom": [3.85, 7.0, 8.85], "the_host_cells_atoms_by_number_of_bonds_in_r2scan": {"Ga": {"4": 6, "5": 8, "6": 1}, "In": {"5": 10, "6": 5}, "O": {"3": 24, "4": 36}, "Zn": {"4": 9, "5": 6}}, "structure_before_relaxing_made_from_the_r2scan_host": {"lattice_angstrom": [[10.762, 0.066, 0.097], [0.063, 10.805, 0.177], [0.095, 0.18, 10.939]], "positions_angstrom": {"Ga1": [2.59, 1.94, 9.95], "Ga2": [9.46, 5.18, 1.3], "Ga3": [8.39, 5.13, 3.94], "Ga4": [1.26, 4.55, 8.1], "Ga5": [6.29, 9.72, 11.12], "Ga6": [4.01, 0.73, 1.12], "Ga7": [6.74, 2.55, 2.58], "Ga8": [10.68, 6.8, 5.81], "Ga9": [8.2, 8.57, 4.91], "Ga10": [0.87, 7.82, 10.65], "Ga11": [3.27, 10.95, 4.59], "Ga12": [10.82, 9.31, 8.26], "Ga13": [5.03, 8.96, 6.16], "Ga14": [10.84, 10.17, 5.41], "Ga15": [7.65, 3.0, 7.92], "In16": [9.28, 6.02, 9.02], "In17": [0.11, 2.49, 3.29], "In18": [4.53, 4.32, 8.61], "In19": [1.58, 4.73, 0.12], "In20": [3.79, 6.86, 1.08], "In21": [5.02, 1.25, 7.4], "In22": [2.47, 7.81, 7.76], "In23": [6.45, 4.66, 0.59], "In24": [7.12, 6.26, 6.6], "In25": [5.58, 7.35, 9.18], "In26": [9.94, 1.98, 0.24], "In27": [10.5, 1.49, 8.12], "In28": [7.66, 9.73, 8.04], "In29": [9.11, 10.71, 2.88], "In30": [1.54, -0.77, 1.87], "O31": [0.79, 1.58, 9.8], "O32": [6.65, 2.2, 6.33], "O33": [8.01, 4.81, 7.81], "O34": [10.56, 5.55, 7.14], "O35": [3.7, 5.92, 4.23], "O36": [1.93, 3.27, 3.97], "O37": [2.5, 5.78, 7.56], "O38": [8.74, 2.41, 9.47], "O39": [5.19, 3.3, 3.35], "O40": [0.21, 6.23, 1.0], "O41": [3.24, 0.99, 2.78], "O42": [0.17, 4.73, 9.59], "O43": [0.91, 6.65, 4.17], "O44": [9.47, 10.35, 9.03], "O45": [1.7, 10.01, 4.28], "O46": [2.45, 6.85, 10.43], "O47": [6.78, 5.02, 4.88], "O48": [5.78, 6.3, 1.88], "O49": [5.98, 2.78, 8.81], "O50": [10.55, 3.63, 1.44], "O51": [3.52, 1.16, 5.84], "O52": [9.92, 0.97, 4.46], "O53": [4.34, 8.73, 8.19], "O54": [4.11, 3.74, 6.53], "O55": [4.89, 8.53, 10.82], "O56": [5.25, 6.01, 7.52], "O57": [10.02, 9.07, 4.0], "O58": [6.51, 7.97, 5.59], "O59": [0.98, 3.03, 7.03], "O60": [4.65, 9.75, 4.46], "O61": [8.87, 6.41, 2.65], "O62": [7.66, 8.47, 0.38], "O63": [3.41, 2.37, 0.53], "O64": [7.3, 1.08, 3.52], "O65": [8.87, 6.82, 5.34], "O66": [8.54, 0.46, 0.73], "O67": [9.07, 2.29, 6.86], "O68": [7.85, 4.05, 2.41], "O69": [2.81, 10.54, 0.41], "O70": [7.53, 7.61, 8.38], "O71": [5.66, 10.69, 1.51], "O72": [9.84, 4.11, 4.41], "O73": [6.04, 10.35, 6.89], "O74": [6.3, 2.59, 0.79], "O75": [10.92, 0.94, 1.97], "O76": [0.5, 8.24, 6.59], "O77": [1.64, 9.1, 9.21], "O78": [10.29, 7.79, 9.43], "O79": [2.63, 3.78, 9.35], "O80": [3.59, 0.92, 8.82], "O81": [8.37, 5.52, 10.86], "O82": [0.57, 10.71, 7.01], "O83": [2.87, 4.91, 1.76], "O84": [3.44, 7.96, 5.93], "O85": [5.09, 5.59, 10.27], "O86": [6.61, 10.75, 9.64], "O87": [8.71, 9.92, 6.14], "O88": [10.83, 8.96, 1.07], "O89": [7.55, 9.1, 3.23], "O90": [2.63, 8.15, 2.28], "Zn91": [9.31, 9.74, 10.92], "Zn92": [3.38, 3.04, 2.48], "Zn93": [2.5, 2.79, 5.85], "Zn94": [7.36, 7.53, 2.01], "Zn95": [2.01, 5.19, 3.55], "Zn96": [7.1, 1.61, 10.35], "Zn97": [2.75, 7.88, 4.16], "Zn98": [6.07, 10.35, 3.41], "Zn99": [5.56, 3.35, 5.28], "Zn100": [5.35, 5.39, 3.52], "Zn101": [10.04, 3.86, 6.28], "Zn102": [10.63, 7.55, 2.73], "Zn103": [8.13, 1.13, 5.47], "Zn104": [3.49, 9.87, 9.66], "Zn105": [3.84, 5.79, 6.11], "Cu106": [3.85, 7.0, 8.85]}}, "gap_in_hse06_ev": 2.61, "gap_in_r2scan_ev": 1.39, "levels": [{"charges": "+3/+2", "above_valence_edge_in_hse06_ev": 0.06, "below_conduction_edge_in_hse06_ev": 2.56, "above_valence_edge_in_r2scan_ev": -0.31}, {"charges": "+2/+1", "above_valence_edge_in_hse06_ev": 2.3, "below_conduction_edge_in_hse06_ev": 0.31, "above_valence_edge_in_r2scan_ev": 1.29}, {"charges": "+1/0", "above_valence_edge_in_hse06_ev": null, "below_conduction_edge_in_hse06_ev": null, "notes_on_hse06": ["Here there is no value, as a carrier is spread over the cell at charge 0."]}, {"charges": "0/−1", "above_valence_edge_in_hse06_ev": null, "below_conduction_edge_in_hse06_ev": null, "notes_on_hse06": ["Here there is no value, as a carrier is spread over the cell at charge 0 and −1."]}], "vertical_levels": [{"from_charge": "+3", "to_charge": "+2", "above_valence_edge_in_hse06_ev": 0.96, "below_conduction_edge_in_hse06_ev": 1.65}, {"from_charge": "+2", "to_charge": "+3", "above_valence_edge_in_hse06_ev": -0.77, "below_conduction_edge_in_hse06_ev": 3.39, "notes_on_hse06": ["Here it lies within the valence band."]}, {"from_charge": "+1", "to_charge": "+2", "above_valence_edge_in_hse06_ev": 1.12, "below_conduction_edge_in_hse06_ev": 1.49}], "u_by_charge_in_hse06_ev": {"+2": 2.25}, "states_in_hse06": [{"charge": "+3", "unpaired_electrons": 2, "carriers": "on or beside the defect", "lowest_of_the_charges_tried_at_fermi_levels": "below 0.06 eV", "formation_energy_in_r2scan_ev": -1.78, "correction_included_in_hse06_ev": 1.84, "bonds_of_the_added_Cu": "O at 1.82, O at 1.88, O at 1.90, O at 1.91 Å", "atoms_with_most_spin": [{"atom": "Cu106", "spin": 0.94}, {"atom": "O53", "spin": 0.47, "from_the_added_atom_angstrom": 1.9, "bonds": "Cu at 1.91, Zn at 2.02, In at 2.13, In at 2.37 Å"}, {"atom": "O46", "spin": 0.21, "from_the_added_atom_angstrom": 1.9, "bonds": "Cu at 1.88, Ga at 1.89, In at 2.25, In at 2.41 Å"}, {"atom": "O77", "spin": 0.14, "from_the_added_atom_angstrom": 1.9, "bonds": "Ga at 1.89, Cu at 1.90, In at 2.18, Zn at 2.19 Å"}], "other_minima": [{"uncorrected_energy_over_this_in_hse06_ev": 0.3, "unpaired_electrons": 0}], "unpaired_electrons_tried_in_either_method": [0, 2], "starts": {"HSE06": 2, "r²SCAN": 20}, "largest_force_ev_per_angstrom": 0.033, "relaxed_positions_of_atoms_that_moved_over_0.15_angstrom": {"Ga2": [9.38, 5.02, 1.42], "Ga10": [0.58, 7.54, 10.88], "Ga11": [3.29, 10.94, 4.39], "Ga12": [10.72, 9.05, 8.26], "Ga13": [5.14, 9.03, 5.74], "In16": [9.32, 5.78, 9.07], "In19": [1.6, 4.47, 0.24], "In22": [2.68, 10.09, 7.31], "In30": [1.4, -0.91, 1.78], "O32": [6.69, 2.06, 6.39], "O35": [3.68, 6.1, 4.43], "O37": [2.53, 5.83, 7.72], "O39": [5.24, 3.44, 3.46], "O40": [0.2, 6.01, 1.16], "O41": [3.43, 1.23, 2.81], "O44": [9.47, 10.24, 8.92], "O46": [2.31, 6.88, 10.5], "O51": [3.31, 0.84, 5.89], "O53": [3.96, 8.46, 8.48], "O54": [4.2, 3.3, 6.7], "O58": [6.49, 7.88, 5.4], "O60": [4.73, 9.84, 4.16], "O63": [3.18, 2.39, 0.46], "O71": [5.62, 10.83, 1.31], "O73": [5.6, 10.11, 7.14], "O76": [0.15, 8.38, 6.44], "O77": [1.66, 9.1, 8.96], "O78": [10.33, 7.58, 9.43], "O80": [3.43, 0.67, 8.7], "O84": [3.35, 8.46, 5.98], "O87": [8.44, 9.98, 6.07], "O88": [10.69, 8.86, 1.05], "Zn92": [3.47, 3.17, 2.59], "Zn97": [2.59, 7.95, 4.19], "Zn98": [6.16, 10.48, 3.15], "Zn100": [5.35, 5.52, 3.7], "Zn101": [10.17, 3.8, 6.22], "Zn102": [10.53, 7.44, 2.86], "Zn104": [3.48, 9.67, 10.03], "Zn105": [3.73, 6.41, 6.3], "Cu106": [2.4, 7.37, 8.69]}}, {"charge": "+2", "unpaired_electrons": 1, "carriers": "on or beside the defect", "lowest_of_the_charges_tried_at_fermi_levels": "above 0.06 eV and below 2.30 eV", "formation_energy_in_r2scan_ev": -2.1, "correction_included_in_hse06_ev": 0.95, "bonds_of_the_added_Cu": "O at 1.86, O at 1.92, O at 1.99, O at 2.00 Å", "atoms_with_most_spin": [{"atom": "Cu106", "spin": 0.74}], "unpaired_electrons_tried_in_either_method": [1], "starts": {"HSE06": 1, "r²SCAN": 12}, "largest_force_ev_per_angstrom": 0.018, "relaxed_positions_of_atoms_that_moved_over_0.15_angstrom": {"Ga2": [9.35, 5.03, 1.43], "Ga10": [0.6, 7.56, 10.88], "Ga11": [3.29, 10.92, 4.4], "Ga12": [10.74, 9.05, 8.28], "Ga13": [5.16, 9.06, 5.75], "In16": [9.33, 5.8, 9.08], "In19": [1.57, 4.54, 0.24], "In22": [2.71, 10.04, 7.35], "In30": [1.4, -0.9, 1.79], "O35": [3.69, 6.09, 4.43], "O37": [2.62, 5.78, 7.73], "O39": [5.24, 3.43, 3.44], "O40": [0.14, 6.04, 1.18], "O41": [3.42, 1.2, 2.81], "O44": [9.48, 10.25, 8.92], "O46": [2.28, 6.8, 10.57], "O51": [3.31, 0.81, 5.9], "O53": [4.01, 8.58, 8.41], "O54": [4.2, 3.29, 6.69], "O58": [6.52, 7.92, 5.41], "O60": [4.74, 9.83, 4.13], "O63": [3.27, 2.36, 0.46], "O70": [7.43, 7.7, 8.3], "O71": [5.65, 10.83, 1.3], "O73": [5.76, 10.26, 6.98], "O76": [0.18, 8.38, 6.46], "O77": [1.63, 9.09, 9.03], "O78": [10.29, 7.6, 9.46], "O80": [3.45, 0.71, 8.7], "O82": [0.73, 10.72, 6.95], "O84": [3.38, 8.46, 5.94], "O87": [8.56, 9.99, 6.06], "O88": [10.7, 8.88, 1.05], "Zn95": [2.07, 5.19, 3.7], "Zn97": [2.61, 7.95, 4.17], "Zn98": [6.18, 10.49, 3.15], "Zn100": [5.34, 5.52, 3.67], "Zn102": [10.53, 7.43, 2.86], "Zn104": [3.47, 9.65, 10.0], "Zn105": [3.73, 6.44, 6.3], "Cu106": [2.43, 7.39, 8.67]}}, {"charge": "+1", "unpaired_electrons": 0, "carriers": "on or beside the defect", "lowest_of_the_charges_tried_at_fermi_levels": "above 2.30 eV", "formation_energy_in_r2scan_ev": -0.81, "correction_included_in_hse06_ev": 0.33, "bonds_of_the_added_Cu": "O at 1.90, O at 2.03, O at 2.16, O at 2.34 Å", "unpaired_electrons_tried_in_either_method": [0, 2], "starts": {"HSE06": 2, "r²SCAN": 14}, "largest_force_ev_per_angstrom": 0.018, "relaxed_positions_of_atoms_that_moved_over_0.15_angstrom": {"Ga2": [9.37, 5.07, 1.4], "Ga10": [0.71, 7.64, 10.77], "Ga11": [3.29, 10.91, 4.4], "Ga12": [10.77, 9.04, 8.26], "Ga13": [5.19, 9.11, 5.75], "In16": [9.31, 5.84, 9.07], "In18": [4.45, 4.39, 8.5], "In21": [5.09, 1.35, 7.5], "In22": [2.72, 10.03, 7.38], "In25": [5.47, 7.4, 9.09], "In30": [1.4, -0.87, 1.8], "O35": [3.71, 6.11, 4.39], "O37": [2.63, 5.64, 7.6], "O40": [0.13, 6.11, 1.09], "O41": [3.38, 1.17, 2.79], "O44": [9.49, 10.26, 8.89], "O46": [2.37, 6.84, 10.6], "O51": [3.31, 0.79, 5.9], "O53": [4.17, 8.83, 8.4], "O54": [4.21, 3.26, 6.68], "O58": [6.54, 7.95, 5.41], "O60": [4.74, 9.84, 4.12], "O70": [7.4, 7.71, 8.3], "O71": [5.67, 10.81, 1.28], "O76": [0.15, 8.38, 6.43], "O77": [1.62, 9.08, 9.06], "O80": [3.43, 0.78, 8.67], "O82": [0.74, 10.71, 6.96], "O84": [3.42, 8.49, 5.93], "O87": [8.62, 9.98, 6.03], "Zn93": [2.53, 2.64, 5.9], "Zn95": [2.1, 5.18, 3.71], "Zn97": [2.61, 7.97, 4.18], "Zn98": [6.19, 10.49, 3.13], "Zn100": [5.35, 5.51, 3.65], "Zn104": [3.42, 9.58, 10.03], "Zn105": [3.71, 6.48, 6.27], "Cu106": [2.4, 7.3, 8.49]}}, {"charge": "0", "unpaired_electrons": 1, "carriers": "some spread over the cell", "bonds_of_the_added_Cu": "O at 1.91, O at 2.06, O at 2.15, O at 2.28 Å", "atoms_with_most_spin": [{"atom": "In17", "spin": 0.03, "from_the_added_atom_angstrom": 7.4, "bonds": "O at 2.10, O at 2.14, O at 2.15, O at 2.17, O at 2.22 Å"}], "other_minima": [{"uncorrected_energy_over_this_in_hse06_ev": 0.08, "unpaired_electrons": 1}], "unpaired_electrons_tried_in_either_method": [1], "starts": {"HSE06": 3, "r²SCAN": 18}, "largest_force_ev_per_angstrom": 0.018, "relaxed_positions_of_atoms_that_moved_over_0.15_angstrom": {"Ga2": [9.37, 5.08, 1.39], "Ga10": [0.71, 7.66, 10.75], "Ga11": [3.28, 10.92, 4.4], "Ga12": [10.76, 9.05, 8.26], "Ga13": [5.18, 9.1, 5.75], "In16": [9.3, 5.85, 9.06], "In18": [4.44, 4.38, 8.5], "In21": [5.09, 1.34, 7.5], "In22": [2.71, 10.03, 7.38], "In30": [1.4, -0.86, 1.8], "O35": [3.7, 6.12, 4.39], "O37": [2.63, 5.63, 7.6], "O40": [0.13, 6.12, 1.07], "O41": [3.38, 1.17, 2.78], "O44": [9.49, 10.26, 8.89], "O46": [2.37, 6.83, 10.6], "O51": [3.31, 0.79, 5.9], "O53": [4.15, 8.81, 8.4], "O54": [4.2, 3.26, 6.68], "O58": [6.54, 7.95, 5.41], "O60": [4.74, 9.85, 4.13], "O70": [7.41, 7.69, 8.3], "O71": [5.68, 10.8, 1.29], "O73": [5.89, 10.35, 6.87], "O76": [0.16, 8.38, 6.42], "O80": [3.43, 0.77, 8.68], "O82": [0.73, 10.7, 6.96], "O84": [3.41, 8.48, 5.93], "O87": [8.61, 9.98, 6.03], "Zn93": [2.52, 2.64, 5.9], "Zn95": [2.09, 5.18, 3.71], "Zn97": [2.6, 7.98, 4.18], "Zn98": [6.19, 10.49, 3.14], "Zn100": [5.35, 5.51, 3.64], "Zn104": [3.42, 9.58, 10.03], "Zn105": [3.71, 6.48, 6.27], "Cu106": [2.44, 7.29, 8.51]}}, {"charge": "−1", "unpaired_electrons": 0, "carriers": "some spread over the cell", "bonds_of_the_added_Cu": "O at 1.97, O at 2.03, O at 2.16, O at 2.33 Å", "unpaired_electrons_tried_in_either_method": [0], "starts": {"HSE06": 2, "r²SCAN": 26}, "largest_force_ev_per_angstrom": 0.016, "relaxed_positions_of_atoms_that_moved_over_0.15_angstrom": {"Ga1": [2.56, 2.05, 9.67], "Ga2": [9.4, 5.11, 1.43], "Ga3": [8.48, 5.24, 4.07], "Ga5": [6.23, 9.72, 10.96], "Ga6": [3.96, 0.87, 1.01], "Ga7": [6.79, 2.71, 2.63], "Ga8": [10.83, 6.68, 6.02], "Ga9": [8.3, 8.52, 4.8], "Ga10": [0.7, 7.7, 10.69], "Ga11": [3.31, 10.97, 4.34], "Ga12": [10.71, 9.0, 8.29], "Ga13": [5.18, 9.05, 5.64], "In16": [9.23, 5.75, 9.08], "In18": [4.68, 4.28, 8.57], "In22": [2.69, 9.99, 7.34], "In25": [5.4, 7.39, 9.1], "In30": [1.37, -0.88, 1.79], "O33": [7.69, 4.79, 8.0], "O34": [10.27, 5.36, 7.2], "O35": [3.72, 6.12, 4.37], "O37": [1.91, 5.99, 7.03], "O39": [5.28, 3.46, 3.45], "O41": [3.45, 1.25, 2.73], "O44": [9.45, 10.25, 8.88], "O51": [3.33, 0.8, 5.86], "O53": [3.93, 8.69, 8.43], "O54": [4.23, 3.28, 6.7], "O56": [5.11, 6.02, 7.42], "O58": [6.53, 7.88, 5.34], "O60": [4.75, 9.86, 4.05], "O63": [3.32, 2.4, 0.26], "O68": [7.95, 4.15, 2.5], "O69": [2.79, 10.48, 0.56], "O70": [7.32, 7.68, 8.29], "O71": [5.66, 10.86, 1.22], "O73": [5.8, 10.22, 6.89], "O76": [0.16, 8.36, 6.45], "O77": [1.45, 9.11, 9.25], "O78": [10.18, 7.58, 9.42], "O79": [2.68, 3.89, 9.12], "O80": [3.38, 0.75, 8.62], "O82": [0.74, 10.7, 6.95], "O84": [3.41, 8.48, 5.89], "O87": [8.58, 9.95, 6.03], "O88": [10.69, 8.91, 1.02], "O90": [2.44, 8.05, 2.27], "Zn92": [3.5, 3.19, 2.6], "Zn93": [2.55, 2.65, 5.91], "Zn95": [2.09, 5.19, 3.72], "Zn97": [2.57, 7.96, 4.18], "Zn98": [6.2, 10.51, 3.06], "Zn99": [5.66, 3.4, 5.39], "Zn100": [5.41, 5.56, 3.7], "Zn101": [10.15, 3.69, 6.18], "Zn104": [3.29, 9.57, 10.03], "Zn105": [3.62, 6.44, 6.27], "Cu106": [2.44, 7.13, 8.53]}}]}